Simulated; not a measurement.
{"fragment": "SiHCl3", "formula": "SiHCl3", "covered_by": "N(CH3)2*, 6 in the cell, or 3.9 a nm²", "face": "NbSi₂(10-12)", "about": "Part of a network of reactions for the thermal atomic layer deposition of NbSi2 on itself. The slab was cut from the crystal at rev-vdW-DF2's lattice (a = 4.810, c = 6.607 Å), and is 7.6 Å thick, with its lowest 52% of atoms held and Si outermost. In rev-vdW-DF2 it had the lowest surface energy, by only 1 to 3%, of 24 endings of 6 low-index faces that aren't polar, each in its smallest cell, at chemical potentials midway between those of the film's equilibria with its two neighbouring solids. In rev-vdW-DF2's tests of this slab with Cl, CO and an adatom, a finer k-mesh than the energies' moved an energy of adsorption by up to 0.006 eV (0.5%), a wider cell (where the site was the same) by 0.01 eV (1.0%), and more held layers by 0.03 eV (2.5%), where the percentages are of those energies' mean size.", "method": "Plane-wave PAW DFT in our DFT code. rev-vdW-DF2 made the structures and vibrations, from starts that learned potentials proposed, and r²SCAN+rVV10, optB88-vdW and RPBE are single points on those structures. optB88-vdW is close kin to rev-vdW-DF2, so their agreement shows little. RPBE has no dispersion, so it binds large fragments too weakly, to the slab and to each other. A star marks what is adsorbed. Energies are electronic, with no zero-point energy unless they say so. PET-MAD ran with D3 dispersion. The slab is Nb27Si60, with its lowest 45 atoms held, in a cell of 1.53 nm² by 27.5 Å, with a dipole correction. Its k-mesh is 2×2 shifted for structures and 3×3 shifted for energies, which are extrapolated from a Gaussian smearing of 0.2 eV. Each energy had a search for lower electronic states. rev-vdW-DF2's also tested for a magnet, and the other methods have spin only where it found one. In a bond or a structure the slab's atoms are marked (s) and the layer's (l), and z is from the slab's highest atom under the layer alone. Atoms count as bonded within 1.22 times the sum of their covalent radii plus 0.1 Å, and hollows of different stacking aren't told apart. Wavenumbers are with the slab held still, so by the reduced mass the stretch of a bond to one of its atoms is too low, by up to about half where that atom is much the lighter. The layer is held still too, so the stretch of a heavy atom's bond to one of its light atoms can be several times too low. The layer's copies are spectators, and whatever the equation names is added to them. Every structure has that same count, which stay whole on the slab but are arranged anew, and its energy is taken against the layer alone, as its own search arranged it, which needn't be the lowest way. What is added can squeeze the spectators into the rest of a small cell, which can cost more than on a wide face at this coverage. Only a metal atom that is added, bare or in a complex, may bond to spectators, and not if one of its ligands is their like. Any other bond to one counts as another species, and so as another step. Whether such a layer would form, or last at a process's temperature, isn't tested here.", "the_layer_alone_in_rev-vdW-DF2": {"copies_by_their_bonds": {"N to 1 Nb and 1 Si": 3, "N to 1 Si": 3}}, "known_errors": ["Against 9 binding energies of H, O and small molecules on Ru, Rh and Ir, derived from measurements, the mean absolute error was 0.33 eV (29% of the mean size) in rev-vdW-DF2, 0.49 (43%) in r²SCAN+rVV10, 0.33 (29%) in optB88-vdW and 0.29 (25%) in RPBE. In rev-vdW-DF2, all of them were too strong. RPBE's error is mostly that of NH₃ and two alkanes, which it binds too weakly or not at all. In rev-vdW-DF2, 7 differences between them of over 0.2 eV (0.61 on average) were 25% off, and 100% had the right sign. So rev-vdW-DF2 missed our pass mark (0.2 eV and 25%, with differences under 50% off and 85% right in sign). Trends between faces are barely tested. No measured case had a halogen, a precursor or a large ligand, or was on Mo or a compound.", "That check is of clean faces. Among spectators only two values were checked, water's binding among O on Ru and CO's barrier to burning among O on Rh (with 0.44 of a layer, against the measured 0.5), and the mean absolute error was 0.18 eV (20% of the mean size) in rev-vdW-DF2, 0.33 (37%) in r²SCAN+rVV10, 0.18 (21%) in optB88-vdW and 0.27 (30%) in RPBE. These are too few for a pass.", "A lower arrangement may exist. A fragment that is no step's reactant has seldom had such a start.", "Of 161 random states and tops on covered faces, a search twice as long from another seed found one lower by over 0.1 eV for 29 (18%), by 1.12 eV at most, and only a higher one for 25. It found one for 1 of the 2 that had none.", "In 14 random cases with no spin in the narrower cells, VASP's r²SCAN+rVV10 gave the saddles' heights over their two ends within 0.008 eV of this program's on average (1.0% of their mean size), and 0.04 eV at worst."], "search": "The learned potential PET-MAD relaxed 56 starts, and then 80 changes to the lowest. The starts brought the free molecule down onto the layer or into a hole in it, or took its poses from the clean face, so a lower form may lie behind a barrier. Some were set aside, as a spectator broke up (1 start); one of the slab's atoms left its site (1 start). Another learned potential relaxed the lowest again. DFT relaxed 4 of the proposed structures.", "reaction": "SiHCl3(g) → SiHCl3*", "its_energy_eV": {"covered": {"rev-vdW-DF2": -0.4, "r²SCAN+rVV10": -0.42, "optB88-vdW": -0.55, "RPBE": 0.25, "range": "0.80 eV, 198% of their mean size (0.15 eV without RPBE)", "signs": "differ, but only by RPBE's"}, "clean": {"rev-vdW-DF2": -0.4, "r²SCAN+rVV10": -0.4, "optB88-vdW": -0.5, "RPBE": 0.21}}, "rise_from_the_clean_face_eV": {"rev-vdW-DF2": 0.0, "r²SCAN+rVV10": -0.02, "optB88-vdW": -0.04, "RPBE": 0.04, "range": "0.08 eV, of values near zero (0.04 eV without RPBE)", "signs": "differ, but only by RPBE's"}, "in_rev-vdW-DF2": {"bonded": "it lies clear of the slab", "bonded_on_the_clean_face": "no bond to the slab", "bonds_to_the_slab_Å": "none, and the nearest contact is 3.61 Å", "own_bonds_Å": {"Cl1–Si2": 2.05, "Si2–H3": 1.48, "Si2–Cl4": 2.05, "Si2–Cl5": 2.05}, "bader_charge_e": -0.0, "bader_charges_e": {"Cl1": -0.73, "Si2": 2.8, "H3": -0.6, "Cl4": -0.73, "Cl5": -0.73}, "work_function_eV": {"the_layer_alone": 3.46, "with_it": 3.67}, "wavenumbers_cm-1": "19 30 34 38 42 51 166 168 236 466 561 564 759 777 2219", "to_the_nearest_spectators_Å": ["Cl5–H(l) 3.04", "Cl4–H(l) 3.09", "Cl1–H(l) 3.15"], "structure_Å": "Cl1 0.00 0.00 5.36; Si2 0.36 -1.75 4.35; H3 0.47 -1.48 2.90; Cl4 -1.19 -3.04 4.71; Cl5 2.09 -2.58 5.06; H(l) 3.25 -0.52 3.14; H(l) -2.58 -1.48 2.43; H(l) 0.28 1.48 2.59"}, "doubts": ["Some of these results are doubtful; see the notes after them."], "notes_on_the_results": {"doubts": ["In rev-vdW-DF2 3 of 5 starts of SiHCl3* on the clean face didn't stay as they were. The lowest of those became SiCl3* + H*, 0.62 eV below the given state, which may be short-lived."]}, "run_times": ["a search for a fragment's layers with the learned potential PET-MAD (195 atoms): 8,173 s on 16 vCPUs (AMD EPYC).", "anneals by molecular dynamics, and relaxations with a learned potential, and not DFT (141 atoms): 118 s on one shared H100.", "relaxations with a learned potential, and not DFT, 2 runs (141 to 146 atoms): 1 to 2 s each on one shared H100.", "rev-vdW-DF2 relaxation of a slab in our DFT code, 8 runs (141 to 146 atoms): 140 to 840 s each on 16 vCPUs (AMD EPYC, Intel Xeon).", "rev-vdW-DF2 single point on a slab in our DFT code, with a search for lower electronic states, 4 runs (141 to 146 atoms): 49 to 735 s each on 16 vCPUs (AMD EPYC, Intel Xeon).", "a search for a fragment's poses with the learned potential PET-MAD (92 atoms): 611 s on 16 vCPUs (AMD EPYC).", "a search for a fragment's poses among spectators with the learned potential PET-MAD (146 atoms): 916 s on 16 vCPUs (AMD EPYC).", "r²SCAN+rVV10 single point on a slab in our DFT code, with a search for lower electronic states, 2 runs (141 to 146 atoms): 133 to 255 s each on 16 vCPUs (AMD EPYC).", "optB88-vdW single point on a slab in our DFT code, with a search for lower electronic states, 2 runs (141 to 146 atoms): 79 to 91 s each on 16 vCPUs (AMD EPYC).", "RPBE single point on a slab in our DFT code, with a search for lower electronic states, 2 runs (141 to 146 atoms): 41 to 47 s each on 16 vCPUs (AMD EPYC).", "rev-vdW-DF2 force constants of an adsorbate by finite differences in our DFT code (146 atoms): 499 s on 16 vCPUs (AMD EPYC)."]}